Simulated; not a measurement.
{"formula": "Hf2SnC", "space_group": "P6_3/mmc", "property": "the elastic constants, and the bulk, shear and Young's moduli", "method": {"name": "small strains, starting from the crystal as relaxed in SCAN", "program": "VASP 6.6.1", "run_in": "SCAN", "as_run": ["VASP strained the relaxed crystal, in SCAN."], "in_general": "The cell is strained slightly along each independent direction, its atoms are relaxed, and the elastic constants are read from the stresses, in the ground state's own method and magnetic order. The moduli are Hill's means for a dense polycrystal at 0 K. They say how a perfect crystal gives at first, and nothing of when it yields or breaks. Our DFT code, VASP or ABINIT gives the forces and stresses, and our own scripts fit the constants to them. Outside our DFT code they also relax the atoms, and they correct VASP's stress for its cutoff."}, "notes": ["VASP strained the relaxed crystal, in SCAN."], "values": {"bulk_modulus_in_GPa": 154, "shear_modulus_in_GPa": 94, "Young's_modulus_in_GPa": 234}, "structure": {"cell": {"a": 3.322, "c": 14.263}, "sites": [["Hf", "4f", "1/3", "2/3", 0.5852], ["Sn", "2c", "1/3", "2/3", 0.25], ["C", "2a", 0, 0, 0]], "relaxed_in": "SCAN", "starting_structure": "a calculated one from the Materials Project"}, "notes_on_the_results": {"notes": ["Elastic constants in GPa (atoms relaxed under strains of about 2%, x along a and y in the plane of a and b): C₁₁ = 263, C₁₂ = 75.8, C₁₃ = 109, C₃₃ = 272, C₄₄ = 107.", "A polycrystal, by Hill's mean: bulk modulus 154 GPa, shear modulus 94.0 GPa, Young's modulus 234 GPa, Poisson's ratio 0.25."]}, "run_times": {"this_calculation": ["The learned potential PET-OMat, finite-difference Hessian to precondition DFT's relaxation, 4 runs (8 atoms): 12 to 14 s each on 4 vCPUs (Intel Xeon), summing to 51 s.", "VASP, SCAN relaxation in a fixed cell for the elastic constants, 2 runs (8 atoms, 2,000 k-points): 9.7 min (3 steps) and 11 min (2 steps) on 16 vCPUs.", "VASP, SCAN relaxation in a fixed cell for the elastic constants, 2 runs (8 atoms, 2,000 k-points): 29 min (3 steps) and 47 min (4 steps) on 32 vCPUs (AMD EPYC).", "Together these used 46 vCPU-hours."]}}